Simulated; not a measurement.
{"formula": "Sr3Cu2Sc2O5S2", "space_group": "I4/mmm", "property": "Seebeck coefficient against doping and temperature", "of": {"carriers": "holes"}, "method": {"name": "Boltzmann equation at a constant relaxation time, on HSE06's bands with spin–orbit coupling, as our own script fitted them to its levels and r²SCAN's", "program": "The DFT code and BoltzTraP2 26.3.1", "known_error": "In our only tests with gaps over 1 eV in r²SCAN, on three oxides and TiCoSb, whose gaps reach 2.2 eV, it fell short of all 14 measured coefficients, typically by a third. Our checks add no k-points between the lines that a note describes, so a value can occasionally be off by several times what they show, above all where many bands cross near an edge, as in a supercell."}, "notes": ["Each mass is that of one parabolic band with as many holes and the same conductivity or Seebeck coefficient.", "While one sign of carrier conducts, the coefficient depends on how the relaxation time changes with energy, and not on its length. The second set of values has scattering in proportion to the density of states, which in doped crystals missed measurements by more, nearly always falling short, and sometimes had the wrong sign.", "The highest power factor is sought among the dopings of 10¹⁷ to 10²¹ per cm³ that give the coefficient the carriers' own sign, and leave the Fermi level within 0.5 eV of the gap.", "Doping only moves the Fermi level in the static crystal's bands, which is crude at 10²¹ per cm³. Phonon drag and polarons are left out, and whether the crystal can be so doped or so heated isn't calculated.", "The remaining notes are on the crystal's structure and ground state.", "r²SCAN puts Cu's and Ag's filled d levels too high, so such a compound's gap is typically 0.8 to 1.5 eV too narrow, and can close."], "caution": "Some of these results are doubtful; see the notes after them.", "structure": {"cell": {"a": 4.068, "c": 25.936}, "sites": [["Sr", "2a", 0, 0, 0], ["Sr", "4e", 0, 0, 0.1445], ["Cu", "4d", 0, 0.5, 0.25], ["Sc", "4e", 0, 0, 0.4237], ["O", "2b", 0, 0, 0.5], ["O", "8g", 0, 0.5, 0.0864], ["S", "4e", 0, 0, 0.3009]], "relaxed_in": "r²SCAN", "starting_structure": "a measured one from the Crystallography Open Database"}, "values": {"net_doping_per_cm3": [1e+18, 1e+19, 1e+20, 1e+21], "seebeck_coefficient_microvolt_per_K": {"300 K": [620, 421, 224, 50], "600 K": [680, 482, 284, 92], "900 K": [717, 518, 320, 128]}, "seebeck_coefficient_with_scattering_by_density_of_states_microvolt_per_K": {"300 K": [605, 407, 213, 44], "600 K": [668, 469, 271, 73], "900 K": [696, 497, 298, 96]}, "seebeck_coefficient_by_axis_microvolt_per_K": {"a": {"300 K": [620, 421, 224, 50], "600 K": [680, 482, 284, 92], "900 K": [716, 518, 320, 127]}, "c": {"300 K": [null, null, null, null], "600 K": [null, null, null, null], "900 K": [null, null, null, null]}}, "conductivity_over_relaxation_time_1e18_per_ohm_m_s": {"300 K": [0.02, 0.2, 2.0, 19], "600 K": [0.019, 0.19, 1.9, 18], "900 K": [0.018, 0.18, 1.8, 16]}, "conductivity_over_relaxation_time_by_axis_1e18_per_ohm_m_s": {"a": {"300 K": [0.03, 0.3, 3.0, 28], "600 K": [0.029, 0.29, 2.9, 26], "900 K": [0.027, 0.27, 2.7, 24]}, "c": {"300 K": [null, null, null, null], "600 K": [null, null, null, null], "900 K": [null, null, null, null]}}, "fermi_level_below_the_valence_band_top_eV": {"300 K": [-0.13, -0.07, 0.0, 0.14], "600 K": [-0.3, -0.18, -0.05, 0.13], "900 K": [-0.49, -0.31, -0.13, 0.11]}, "conductivity_mass_in_electron_masses": {"300 K": [1.4, 1.4, 1.4, 1.5], "600 K": [1.5, 1.5, 1.5, 1.6], "900 K": [1.6, 1.6, 1.6, 1.8]}, "seebeck_mass_in_electron_masses": {"300 K": [2.7, 2.7, 2.5, 1.7], "600 K": [2.1, 2.1, 2.1, 1.6], "900 K": [1.9, 1.9, 1.9, 1.6]}, "highest_power_factor_over_relaxation_time_1e10_W_per_m_K2_s": {"300 K": 11, "600 K": 21, "900 K": 29}, "doping_at_that_power_factor_per_cm3": {"300 K": 2e+20, "600 K": 4e+20, "900 K": 6e+20}, "seebeck_coefficient_at_that_power_factor_microvolt_per_K": {"300 K": 167, "600 K": 172, "900 K": 174}, "gap_of_these_bands_eV": 3.09}, "ground_state": {"method": "r²SCAN", "program": "dft", "energy_above_hull_meV_per_atom": 46, "magnetic_order": "none"}, "notes_on_the_results": {"notes": ["The bands are r²SCAN's, corrected by a fit to HSE06's own levels at 36 k-points. Near the edges the fit misses a point that is left out of it by about 4 meV, on average.", "The bands have a gap of 3.09 eV, against a gap of 2.24 eV in r²SCAN with spin–orbit coupling.", "The sums count the calculated bands' states within 1.2 eV of the band edges, with BoltzTraP2's limit on the Fermi function's argument (fd._FD_XMAX) set to 60. For the second set, our script finds the mean squared velocity at each energy in bins of 0.005 meV, on up to eight randomly shifted k-meshes.", "BoltzTraP2 interpolated the bands from 149 k-points that symmetry leaves distinct, and misses further points near the edges by about 1 meV. The crystal's lattice planes lie up to 13.0 Å apart, so each k-point near a band edge was put on a line of 12 across the zone, at right angles to those planes. As a check, the sums were repeated with lines of half as many, and with a Fourier series that is smoother from one line to the next, each time with other random shifts. That changes the given tables of Seebeck coefficients and conductivities by 5% or less, with a coefficient's size taken as at least 86 μV/K and at most 500. Any that it changes by over 5%, or doesn't give, is null, as is an axis's coefficient wherever its conductivity is. So is any mass or power factor that rests on one, or itself changes by over 10%, or whose best doping isn't settled. The values along an axis are null wherever it conducts under 2% as well as the best, since the fit's errors of a few meV can exceed the bands' own dispersion along it.", "The values without an axis are for grains of all orientations side by side. It can conduct under 5% as well along c as it does at best, so the coefficient there is of little use."]}, "run_times": {"this_property": ["r²SCAN+SOC single point with band energies, 5 runs (14 atoms, 49 k-points): from 11 s (bands at 7 k-points) to 35 s (bands at 87 k-points) on 16 vCPUs, summing to 1.7 min.", "Gaussian-process model of a hybrid's correction to the bands, 3 runs: 1 to 2 s each on 4 vCPUs (Intel Xeon), summing to 5 s.", "HSE06+SOC single point with band energies, 2 runs (14 atoms, 25 k-points, light settings): 2.1 min (bands at 12 k-points) and 2.8 min (bands at 18 k-points) on 16 vCPUs (AMD EPYC).", "BoltzTraP2, band interpolation and Boltzmann transport, 3 runs (14 atoms, 9 bands): from 15 s (90 irreducible k-points) to 16 s (149 irreducible k-points) on 4 vCPUs (AMD EPYC), summing to 46 s.", "Together these used 1.8 vCPU-hours."]}}